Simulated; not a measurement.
{"formula": "SrO2", "space_group": "I4/mmm", "property": "Seebeck coefficient against doping and temperature", "of": {"carriers": "holes"}, "method": {"name": "Boltzmann equation at a constant relaxation time, on HSE06's bands with spin–orbit coupling, as our own script fitted them to its levels and r²SCAN's", "program": "The DFT code and BoltzTraP2 26.3.1", "known_error": "In our only tests with gaps over 1 eV in r²SCAN, on three oxides and TiCoSb, whose gaps reach 2.2 eV, it fell short of all 14 measured coefficients, typically by a third."}, "notes": ["BoltzTraP2 interpolated the bands from 174 k-points that symmetry leaves distinct, and misses further points near the edges by about 1 meV.", "Each mass is that of one parabolic band with as many holes and the same conductivity or Seebeck coefficient.", "The values without an axis are for grains of all orientations side by side.", "While one sign of carrier conducts, the coefficient depends on how the relaxation time changes with energy, and not on its length. The second set of values has scattering in proportion to the density of states, which in doped crystals missed measurements by more, nearly always falling short, and sometimes had the wrong sign.", "Doping only moves the Fermi level in the static crystal's bands, which is crude at 10²¹ per cm³. Phonon drag and polarons are left out, and whether the crystal can be so doped or so heated isn't calculated.", "The remaining notes are on the crystal's structure and ground state.", "A real form can lie above another if it is made at high pressure or temperature. DFT can also misrank two forms, as r²SCAN puts rutile above anatase, and hcp Co above bcc.", "The gap in r²SCAN is typically 20 to 30% too narrow, by our tests."], "caution": "Some of these results are doubtful; see the notes after them.", "values": {"net_doping_per_cm3": [1e+18, 1e+19, 1e+20, 1e+21], "seebeck_coefficient_microvolt_per_K": {"300 K": [702, 504, 309, 136], "600 K": [804, 606, 409, 221], "900 K": [867, 669, 471, 278]}, "seebeck_coefficient_with_scattering_by_density_of_states_microvolt_per_K": {"300 K": [623, 426, 239, 95], "600 K": [734, 536, 340, 159], "900 K": [794, 596, 399, 209]}, "seebeck_coefficient_by_axis_microvolt_per_K": {"a": {"300 K": [708, 510, 316, 141], "600 K": [811, 613, 416, 227], "900 K": [876, 678, 480, 287]}, "c": {"300 K": [698, 500, 306, 134], "600 K": [800, 602, 405, 217], "900 K": [862, 664, 466, 273]}}, "conductivity_over_relaxation_time_1e18_per_ohm_m_s": {"300 K": [0.01, 0.1, 1.0, 10], "600 K": [0.01, 0.1, 1.0, 10], "900 K": [0.0098, 0.098, 0.98, 9.8]}, "conductivity_over_relaxation_time_by_axis_1e18_per_ohm_m_s": {"a": {"300 K": [0.0052, 0.052, 0.52, 5.4], "600 K": [0.0054, 0.054, 0.54, 5.4], "900 K": [0.0054, 0.054, 0.54, 5.4]}, "c": {"300 K": [0.021, 0.21, 2.1, 20], "600 K": [0.02, 0.2, 2.0, 20], "900 K": [0.019, 0.19, 1.9, 19]}}, "fermi_level_below_the_valence_band_top_eV": {"300 K": [-0.14, -0.08, -0.02, 0.07], "600 K": [-0.34, -0.22, -0.1, 0.04], "900 K": [-0.57, -0.39, -0.21, -0.02]}, "conductivity_mass_in_electron_masses": {"300 K": [2.7, 2.7, 2.7, 2.7], "600 K": [2.8, 2.8, 2.8, 2.8], "900 K": [2.9, 2.9, 2.9, 2.9]}, "seebeck_mass_in_electron_masses": {"300 K": [5.0, 5.0, 5.1, 5.3], "600 K": [5.5, 5.6, 5.6, 5.7], "900 K": [6.0, 6.0, 6.0, 6.1]}, "highest_power_factor_over_relaxation_time_1e10_W_per_m_K2_s": {"300 K": 19, "600 K": 49, "900 K": 76}, "doping_at_that_power_factor_per_cm3": {"300 K": 1e+21, "600 K": 1e+21, "900 K": 1e+21}, "seebeck_coefficient_at_that_power_factor_microvolt_per_K": {"300 K": 136, "600 K": 221, "900 K": 278}, "gap_of_these_bands_eV": 4.66}, "structure": {"cell": {"a": 3.538, "c": 6.674}, "sites": [["Sr", "2a", 0, 0, 0], ["O", "4e", 0, 0, 0.3885]], "relaxed_in": "r²SCAN", "starting_structure": "a measured one from the Crystallography Open Database"}, "ground_state": {"method": "r²SCAN", "program": "dft", "energy_above_hull_meV_per_atom": 9, "magnetic_order": "none"}, "notes_on_the_results": {"notes": ["The bands are r²SCAN's, corrected by a fit to HSE06's own levels at 109 k-points. Near the edges the fit misses a point that is left out of it by about 23 meV, on average.", "The bands have a gap of 4.66 eV, against a gap of 3.47 eV in r²SCAN with spin–orbit coupling.", "Within 0.3 eV of their top, the valence bands have maxima at the zone-boundary point k = (0, 0, 1) (one valley) and at the zone-boundary point k = (0, 0, 1) (one valley, 0.03 eV lower). Here k is in the reciprocal axes of the conventional cell. Near the conduction band's bottom the fit misses one of HSE06's own levels by 35 meV. Valleys with a barrier of under 15 meV between them count as one.", "The highest power factor is sought among the dopings of 10¹⁷ to 10²¹ per cm³ that give the coefficient the carriers' own sign, and leave the Fermi level within 0.5 eV of the gap. At 300, 600 and 900 K it is still rising at one of those limits.", "The remaining notes are on the crystal's structure and ground state.", "The crystal lies 9 meV per atom above another structure of this formula, one from OQMD in space group C2/c."]}, "run_times": {"this_property": ["r²SCAN+SOC single point with band energies, 5 runs (3 atoms, 200 k-points): from 3 s (bands at 21 k-points) to 15 s (bands at 175 k-points) on 4 vCPUs (AMD EPYC), summing to 35 s.", "Gaussian-process model of a hybrid's correction to the bands, 5 runs: 1 to 2 s each on 4 vCPUs, summing to 6 s.", "HSE06+SOC single point with band energies, 4 runs (3 atoms, 128 k-points, light settings): from 61 s (bands at 20 k-points) to 2.2 min (bands at 28 k-points) on 16 vCPUs (AMD EPYC), summing to 5.6 min.", "BoltzTraP2, band interpolation and Boltzmann transport (3 atoms, 4 bands, 174 irreducible k-points): 10 s on 4 vCPUs (AMD EPYC).", "BoltzTraP2, band interpolation and search for valleys (3 atoms, 4 bands, 174 irreducible k-points): 5 s on 4 vCPUs (AMD EPYC).", "Together these used 93 vCPU-minutes."]}}